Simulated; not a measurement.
{"formula": "Ga3AlN4", "space_group": "Cm", "property": "point defect", "of": {"defect": "Si on Al's site"}, "method": {"name": "r²SCAN supercell at one k-point, searched from several starting structures in PBEsol, corrected for its size, and set against HSE06's band edges", "program": "VASP 6.6.1, with our DFT code for the band edges and the permittivity, and pydefect 0.10.1 for the correction", "known_error": "Twenty donors' levels were 0.15 eV from measured ones on average, but the seven deeper than 0.1 eV were 0.4 off and the worst 1.4; formation energies were 0.5 eV off for Schottky and Frenkel pairs, nearly all in halides, and a like calculation of neutral oxygen vacancies was 0.8 eV off."}, "notes": ["Charges from +1 to −1 were calculated, in a supercell of 72 atoms whose images lie 9.5 Å apart. There, at one mean-value k-point, away from Γ, VASP relaxed eight defect structures with PBEsol, and then, with r²SCAN, the best at each charge that the defect held. A relaxation stops, often at its first step in the second functional, once it is predicted to gain under 4 meV more in the first or 8 meV in the second, and that gain is counted. One that runs out of steps may have up to 50 meV left. The size correction (after Kumagai and Oba) uses a static permittivity of 9.0 to 10.1 by axis.", "A DX centre isn't ruled out, since the search has missed that deep state of charge −1 in other such donors. Only the nearest neighbours are listed, so longer bonds may be left out. HSE06 often makes so wide a gap too narrow, by a few tenths of an eV or, in the widest, by over 2 eV, so levels may lie further from one edge or both than is given, and one just inside the true gap may be missed. The edges' error also passes into the formation energies of charged states, and of those with a shallow or localised carrier.", "The remaining notes are on the crystal's structure and ground state.", "The gap in r²SCAN is typically 20 to 30% too narrow, by our tests."], "caution": "Some of these results are doubtful; see the notes after them.", "structure": {"cell": {"a": 11.647, "b": 3.164, "c": 5.477, "beta": 118.05}, "sites": [["Ga", "2a", 0, 0, 0], ["Ga", "2a", 0.2487, 0, 0.5817], ["Ga", "2a", 0.498, 0, 0.4964], ["Al", "2a", 0.7482, 0, 0.0808], ["N", "2a", 0.1908, 0, 0.1837], ["N", "2a", 0.4379, 0, 0.7712], ["N", "2a", 0.6879, 0, 0.6937], ["N", "2a", 0.9332, 0, 0.2651]], "relaxed_in": "r²SCAN", "starting_structure": "an ordered model of a disordered alloy, made by putting other elements into a structure from the Materials Project or the Crystallography Open Database and relaxing it with the learned potential PET-OMat"}, "values": {"host_band_gap_eV": 3.73, "stable_charges": [1, 0], "further_charges_may_be_stable": true, "transition_levels": [{"charges": "+1/0", "above_valence_band_eV": 3.69, "below_conduction_band_eV": 0.04, "kind": "shallow donor"}], "formation_energy_with_fermi_level_at_valence_band_top_eV": {"+1": -2.18, "0": 1.51}, "formation_energy_with_fermi_level_in_mid_gap_eV": -0.32, "growth_for_these_energies": {"favours_the_defect": "most", "chemical_potentials_from_elements_at_0_K_eV": {"Si": -1.25, "Al": -1.96}, "in_equilibrium_with": ["elemental Ga", "solid GaN from the Materials Project", "solid Si₃N₄ from the Materials Project"]}}, "ground_state": {"method": "r²SCAN", "program": "our DFT code", "energy_above_hull_meV_per_atom": 4, "magnetic_order": "none"}, "notes_on_the_results": {"notes": ["Aligned by the mean electrostatic potential, HSE06's valence-band top lies 0.59 eV below r²SCAN's, and its conduction-band bottom 0.26 eV above r²SCAN's, whose gap is 2.89 eV with the supercell's settings. Unless it is said below, a deep level stays put while those edges move, so its depth changes by that edge's shift.", "The level (+1/0) is shallow: no deeper state of its electron was found by a search that began in PBEsol, and a hydrogen-like model with a calculated band mass of 0.22 free-electron masses binds it by roughly 0.035 eV.", "At a charge of +1, it has 4 N at 1.79 Å, where Al had 4 N at 1.90 Å.", "These energies put the crystal 4 meV per atom above its competing phases of other formulas, which is within the functional's error, so it is taken as level with them, which narrows the chemical potentials' range or fixes them.", "N₂ is taken as no richer than at 1000 K and 1 bar, and all else is at 0 K. With the Fermi level less than 2.18 eV above the valence-band top its energy is below zero, so it would form until it had pushed the Fermi level back.", "Another form of this crystal is 1 meV per atom lower, so this one may be unstable to a distortion that this supercell can't hold."]}, "run_times": {"this_property": ["Our DFT code, r²SCAN single point (8 atoms, 120 k-points): 7 s on 4 vCPUs (AMD EPYC).", "Our DFT code, HSE06 single point (8 atoms, 135 k-points): 28 s on 16 vCPUs (AMD EPYC).", "Our DFT code, r²SCAN single point with band energies (8 atoms, 243 k-points, bands at 4 k-points): 7 s on 4 vCPUs (AMD EPYC).", "Our DFT code, r²SCAN DFPT Γ-point phonons, permittivity and Born charges with their ground state (8 atoms, 200 k-points, further k-points of its own for the field's response): 19 s on 16 vCPUs (AMD EPYC).", "pydefect, finite-size charge corrections, 7 runs: 2 to 4 s each on 4 vCPUs (Intel Xeon), summing to 20 s.", "Its runs, timed or not, include those on the perfect crystal, and any on an element, but not those behind its hull of competing phases."]}}